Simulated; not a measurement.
{"formula": "RbLiCdO2", "space_group": "C2/m", "property": "relaxed structure and formation energy", "method": {"name": "r²SCAN", "program": "dft", "known_error": "On oxides and halides in our tests, it missed measured formation enthalpies by 0.07 eV per atom and volumes by 1% on average. Its competing phases and elements may have used any of our builds. Put on one zero, their energies agreed within 0.13 meV per atom in nine of ten, but about one magnetic run in fifty ended in another state."}, "notes": ["A learned potential took the relaxation's first steps, and DFT finished it. No distortion of lower symmetry was looked for, except any that an order of spins or orbitals brings, so the crystal may be unstable against one.", "The hull is built from a list of measured and predicted phases of these elements, in the same method. Most of those were relaxed by a learned potential and then loosely by DFT, which in a few left the potential's cell as it was.", "A label such as O1 counts that element's sites, in the structure's order.", "The formation energy is relative to bcc Rb, bcc Li, hcp Cd and O₂ molecules.", "Our list of phases has no other structure of this formula, so none was compared.", "The gap of an oxide of Zn, Cd, In or tetravalent Sn in r²SCAN is often half the real one."], "structure": {"cell": {"a": 11.486, "b": 3.614, "c": 7.964, "beta": 100.87}, "sites": [["Rb", "4i", 0.1662, 0, 0.1496], ["Li", "4i", 0.1886, 0, 0.5481], ["Cd", "4i", 0.4544, 0, 0.3159], ["O", "4i", 0.1352, 0, 0.7894], ["O", "4i", 0.3604, 0, 0.5557]], "relaxed_in": "r²SCAN", "before_relaxation": {"source": "a calculated one from the Alexandria database", "space_group": "C2/m", "cell": {"a": 11.721, "b": 3.666, "c": 8.1, "beta": 101.28}, "sites": [["Rb", "4i", 0.1667, 0, 0.1492], ["Li", "4i", 0.1878, 0, 0.5487], ["Cd", "4i", 0.4544, 0, 0.3162], ["O", "4i", 0.1362, 0, 0.7897], ["O", "4i", 0.3606, 0, 0.5575]]}}, "values": {"formation_energy_eV_per_atom": -1.474, "energy_above_hull_meV_per_atom": 0, "cohesive_energy_eV_per_atom": 3.29, "band_gap_eV": 1.73, "gap_is_direct": false, "least_direct_gap_eV": 1.77, "density_g_per_cm3": 4.85, "volume_Å3_per_atom": 16.23, "magnetic_order": "none", "dimensions_of_bonding": 3, "is_polar": false, "nearest_neighbours_Å": {"Li–O": 1.96, "Cd–O": 2.17, "Rb–O": 2.82}, "neighbours": {"Rb": "5 O (1 at 2.82, 2 at 2.88 and 2 at 3.02 Å) [2 more O at 3.57 to 3.59 Å]", "Li": "4 O (1 at 1.96, 2 at 2.02 and 1 at 2.12 Å) [LiO₄ tetrahedron, angles 102 to 127°]", "Cd": "4 O (2 at 2.17, 1 at 2.18 and 1 at 2.36 Å), 2 Li at 2.79 Å and 1 Cd at 2.92 Å [CdO₄, with angles of 93, 100, 113 and 122°]", "O1": "1 Li at 2.12 Å, 2 Cd at 2.17 Å and 3 Rb (1 at 2.82 and 2 at 2.88 Å)", "O2": "3 Li (1 at 1.96 and 2 at 2.02 Å), 2 Cd at 2.18 and 2.36 Å and 2 Rb at 3.02 Å"}, "shortest_distances_of_other_pairs_Å": {"Li–Li": 2.5, "Rb–Li": 3.14, "Rb–Cd": 3.33, "Rb–Rb": 3.61}, "lowest_mixture_of_other_formulas": [{"formula": "Rb2Cd2O3", "space_group": "P2_1/c", "share_of_atoms": 0.7, "formation_energy_eV_per_atom": -1.256, "structure_is_from": "the Materials Project"}, {"formula": "Li2O", "space_group": "Fm-3m", "share_of_atoms": 0.3, "formation_energy_eV_per_atom": -1.982, "structure_is_from": "the Materials Project"}], "energy_above_that_mixture_meV_per_atom": 0}, "notes_on_the_results": {"notes": ["Through its 4 O, Li shares edges with 2 Li and 2 Cd, and corners with 2 Li (Li–O–Li 127°) and 4 Cd. Through its 4 O, Cd shares edges with 2 Li and 1 Cd, and corners with 4 Li and 2 Cd (Cd–O–Cd 113°). That count leaves out Rb.", "The relaxed crystal is itself among the listed phases, one from Alexandria.", "No moments survive from a start with parallel spins.", "The band gap is indirect, from the zone-boundary point k = (0, 0, 0.5) to Γ. The least direct gap lies at Γ. Here k is in the reciprocal axes of the conventional cell."]}, "run_times": {"relaxation_and_ground_state": ["The learned potential PET-MAD, first guess at the structure, which DFT may not use (10 atoms): 12 s on 4 vCPUs (AMD EPYC).", "r²SCAN single point, 2 runs (10 atoms): 9 s (60 k-points, spin-polarised) and 15 s (240 k-points) on 4 vCPUs (AMD EPYC).", "r²SCAN relaxation (10 atoms, 60 k-points, 6 steps): 22 s on 4 vCPUs (Intel Xeon Platinum 8175M).", "r²SCAN single point with band energies, 2 runs (10 atoms, 60 k-points): 4 s (bands at 10 k-points) and 45 s (bands at 113 k-points) on 4 vCPUs (AMD EPYC).", "Together these used 7.1 vCPU-minutes."]}}